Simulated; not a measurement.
{"formula": "RbAmO2", "space_group": "R-3m", "property": "Bader charges", "method": {"name": "r²SCAN, with Bader's analysis of the density", "program": "our DFT code", "known_error": "In our tests on over 100 crystals, our DFT code's and VASP's mean charges of an element differed by 0.01 e in the median, and by about 0.3 e at most, in perchlorates, where our DFT code's match a calculation with all the electrons."}, "notes": ["A Bader charge is not an oxidation state: in a salt it's usually smaller, and in an alloy it also counts how the atoms share the space.", "Our own script averages the atoms' charges, and gives any maximum of the density on a bond between two like atoms of a non-metal or metalloid to those atoms.", "The values leave out spin–orbit coupling.", "The remaining notes are on the crystal's structure and ground state.", "Nearly all the compounds of Am from which the hull is built are copies of like elements' compounds, so a missing competing phase is likelier than usual.", "A partly filled 5f shell has several states in r²SCAN, and a calculation can end in one that is up to 0.1 eV per atom above the lowest, with another gap and another ranking of the magnetic orders. In our tests against measurement, r²SCAN bound trivalent americium too weakly, by about 0.8 eV for each Am atom, and tetravalent by 0.4. So it can make americium divalent where it really isn't.", "The ground state's moments on americium are the spins alone, without the orbital moments that spin–orbit coupling brings. In trivalent americium, the usual kind, the orbital moment cancels the spin, so americium may really have no moment.", "r²SCAN puts the filled 5f levels of americium too high and the empty ones too low, so the real gap may be much wider than r²SCAN's, as it was by 1.5 to 2 eV in our tests of three dioxides.", "r²SCAN can choose the wrong magnetic order, or give one to a crystal that really has none."], "caution": "The crystal's structure or ground state is in some doubt; see the notes after the results.", "values": {"mean_charges_e": {"Rb": 0.8, "Am": 1.96, "O": -1.38}, "mean_basin_volumes_Å3": {"Rb": 24.2, "Am": 18.6, "O": 15.5}}, "structure": {"cell": {"a": 3.631, "c": 19.381}, "sites": [["Rb", "3a", 0, 0, 0], ["Am", "3b", 0, 0, 0.5], ["O", "6c", 0, 0, 0.2258]], "relaxed_in": "r²SCAN", "starting_structure": "a guess, made by putting other elements into another crystal's structure, with its cell estimated from like compounds, by learned potentials and a fit to DFT's volumes"}, "ground_state": {"method": "r²SCAN", "program": "our DFT code", "energy_above_hull_meV_per_atom": 0, "magnetic_order": "ferromagnetic", "kind_of_order_is_decided_in_this_method": false}, "notes_on_the_results": {"notes": ["The remaining notes are on the crystal's structure and ground state.", "The magnetic order is undecided, since the lowest states are too close to rank with confidence."]}, "run_times": {"this_property": ["Our DFT code, r²SCAN single point with Bader charges (4 atoms, 3,200 k-points, spin-polarised): 19 s on 16 vCPUs (AMD EPYC)."]}}